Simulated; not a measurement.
{"formula": "PdSbF6", "space_group": "Fm-3m", "property": "a calculation that gave no result", "of": {"calculation": "magnetocrystalline anisotropy", "settings": {"functional": "r2SCAN", "self-consistent": false}}, "method": {"name": "magnetocrystalline anisotropy, for the crystal as relaxed in r²SCAN", "program": "dft"}, "notes": ["The remaining notes are on the crystal's structure and ground state.", "Without a U, r²SCAN can turn an insulating oxide or halide with moments into a metal.", "r²SCAN can give a metal moments that are too large, or that the real one lacks, and can choose the wrong order."], "structure": {"cell": {"a": 8.4}, "sites": [["Pd", "4a", 0, 0, 0], ["Sb", "4b", 0.5, 0.5, 0.5], ["F", "24e", 0.2678, 0, 0]], "relaxed_in": "r²SCAN", "starting_structure": "a calculated one from the Alexandria database"}, "ground_state": {"method": "r²SCAN", "program": "dft", "energy_above_hull_meV_per_atom": 96, "magnetic_order": "ferromagnetic"}, "notes_on_the_results": {"notes": ["No orbital moments are given, since the spins' response to spin–orbit coupling could not be solved. By its cubic symmetry the crystal has no anisotropy of second order."]}, "run_times": {"this_calculation": ["r²SCAN single point with force-theorem magnetic anisotropy, stopped by an error (8 atoms, 7×7×7 k-mesh, spin-polarised): 14 s on 16 vCPUs (AMD EPYC)."]}}